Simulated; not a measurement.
{"formula": "KLiNbBr6", "space_group": "C2/c", "property": "orbital make-up of the electronic states", "method": {"name": "r²SCAN+rVV10, with Löwdin's projections of the states", "program": "our DFT code", "known_error": "In our tests on 61 crystals, our DFT code and VASP agreed within 0.05 eV on a centre and 1 point on a share nine times in ten, but another choice of orbitals often changes a share by 10 to 60% of itself, and typically moves a centre by 0.1 eV, or by 0.3 for an early metal's d and 0.7 for a metal's p."}, "notes": ["Our DFT code projects the states on free atoms' orbitals, made orthogonal by Löwdin's method, and our own script averages over energy, so counts and shares are approximate.", "A shell's centre is the mean energy of the middle 80% of its filled states, over all its element's atoms, and its marks are the means around their 10% and 90% points. Its count includes its share of the bonds, so a formally empty shell has one too.", "Energies are from the valence-band top, and states are counted down to −17 eV. A shell may have gaps between its marks, so its centre is a mean and needn't be a level. Weight in a distant band can pull a mark far out, and the centre too.", "The shares of the highest filled and the lowest empty state are means over any states that are degenerate with them. Those within 0.3 eV can differ, since a flatter band nearby can outweigh that state.", "The rest of the states lies in shells that aren't named, such as most elements' outer s, or in no orbital, as between the atoms. Most metals' empty p shells aren't projected on, so their neighbours' counts and shares take in part of that weight.", "These states are calculated without spin–orbit coupling, which would split Br 4p.", "The remaining notes are on the crystal's structure and ground state.", "Without a U, the gap in r²SCAN+rVV10 of a compound with moments on an open d shell can be several times too narrow.", "r²SCAN+rVV10 can choose the wrong magnetic order, or give one to a crystal that really has none."], "caution": "The crystal's structure or ground state is in some doubt; see the notes after the results.", "values": {"filled_shells": {"K 3p": {"electrons_per_atom": 6.0, "centre_eV": -13.63, "lower_mark_eV": -13.7, "upper_mark_eV": -13.6}, "Nb 4d": {"electrons_per_atom": 3.6, "centre_eV": null, "lower_mark_eV": null, "upper_mark_eV": -0.1}, "Br 4p": {"electrons_per_atom": 5.4, "centre_eV": -3.15, "lower_mark_eV": -4.6, "upper_mark_eV": -2.0}}, "shares_within_0.3_eV_of_the_valence_band_top_percent": {"Nb 4d": 66, "Br 4p": 30, "the rest": 4}, "shares_within_0.3_eV_of_the_conduction_band_bottom_percent": {"Nb 4d": 72, "Br 4p": 24, "the rest": 4}, "shares_of_the_highest_filled_state_percent": {"Nb 4d": 64, "Br 4p": 33, "the rest": 2}, "shares_of_the_lowest_empty_state_percent": {"Nb 4d": 74, "Br 4p": 22, "the rest": 4}, "other_spins_edge_below_the_valence_band_top_eV": 1.85, "other_spins_edge_above_the_conduction_band_bottom_eV": 0.47, "top_and_bottom_have_opposite_spins": false}, "structure": {"cell": {"a": 6.913, "b": 11.857, "c": 13.739, "beta": 90.38}, "sites": [["K", "4a", 0, 0, 0], ["Li", "4e", 0, 0.3247, 0.25], ["Nb", "4e", 0, 0.6642, 0.25], ["Br", "8f", 0.1294, 0.4975, 0.8578], ["Br", "8f", 0.1755, 0.191, 0.8586], ["Br", "8f", 0.1984, 0.1819, 0.3607]], "relaxed_in": "r²SCAN+rVV10", "starting_structure": "a calculated one from the Alexandria database"}, "ground_state": {"method": "r²SCAN+rVV10", "program": "our DFT code", "energy_above_hull_meV_per_atom": 47, "magnetic_order": "ferromagnetic", "kind_of_order_is_decided_in_this_method": false}, "notes_on_the_results": {"notes": ["Part of Nb 4d lies far down, among the s bands, which pull its lower mark down to −8.9 eV, and can pull its centre too, which comes out at −3.71 eV, so neither is given as a value.", "The highest energy at which K 3p holds most of the states is −13.58 eV, and the next band begins 8.45 eV above that.", "The remaining notes are on the crystal's structure and ground state.", "The crystal's relaxation began in space group P-31c with 18 atoms in the primitive cell, and didn't keep that symmetry.", "The magnetic order is undecided, since the lowest states are too close to rank with confidence."]}, "run_times": {"this_property": ["Our DFT code, r²SCAN+rVV10 single point with density of states (36 atoms, 45 k-points, 160-point k-mesh for the density of states, spin-polarised): 8.5 min on 16 vCPUs (Intel Xeon)."]}}